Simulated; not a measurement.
{"formula": "BiO(IO3)", "space_group": "Pca2_1", "property": "relaxed structure and ground state", "method": {"name": "revPBE", "program": "dft", "in_general": "The crystal is relaxed with density functional theory in a plane-wave PAW code, using revPBE, a GGA functional, with spin. DFT starts from a learned potential's guess (PET-MAD or PET-OMat) where that lies near the starting structure, and from the starting structure too where the guess goes far. A few collinear magnetic orders are tried wherever a moment survives, and the relaxation keeps the starting symmetry unless such an order lowers it. All this is at 0 K, for perfectly ordered crystals, without zero-point energy, spin–orbit coupling, a Hubbard U or long-range dispersion forces.", "caveats": ["Spin–orbit coupling, which is left out, may narrow this gap. In our tests on 266 insulators with bismuth, pooled over methods from PBE and r²SCAN to hybrids and G₀W₀, it took 0.45 eV off the gap in the median, and up to 1.7."]}, "values": {"volume_Å3_per_atom": 16.76, "density_g_per_cm3": 6.6, "formation_energy_eV_per_atom": -0.57, "band_gap_eV": 2.63, "least_direct_gap_eV": 2.81, "magnetic_order": "none"}, "structure": {"cell": {"a": 5.863, "b": 11.578, "c": 5.927}, "sites": [["Bi", "4a", 0.0381, 0.1072, 0], ["I", "4a", 0.0051, 0.3608, 0.4597], ["O", "4a", 0.1274, 0.2185, 0.3609], ["O", "4a", 0.1517, 0.7062, 0.1953], ["O", "4a", 0.2192, 0.0065, 0.7118], ["O", "4a", 0.2541, 0.4286, 0.1069]], "relaxed_in": "revPBE", "starting_structure": "a measured one from the Crystallography Open Database", "before_relaxation": {"space_group": "Pca2_1", "cell": {"a": 5.658, "b": 11.039, "c": 5.748}, "sites": [["Bi", "4a", 0.0209, 0.1104, 0], ["I", "4a", 0.0023, 0.3671, 0.4755], ["O", "4a", 0.1206, 0.2196, 0.3801], ["O", "4a", 0.152, 0.7021, 0.2179], ["O", "4a", 0.2336, 0.0032, 0.7279], ["O", "4a", 0.2474, 0.4328, 0.1276]]}}, "measured": ["Measured at an unlisted temperature: a = 5.658 Å, b = 11.039 Å and c = 5.748 Å (Nguyen et al., Journal of the American Chemical Society, 2011; COD 4106584). The relaxed volume is 12.1% larger. In the measured cell, the relaxed fractional coordinates put every atom within 0.14 Å of its measured place."], "notes_on_the_results": {"notes": ["Relaxed BiO(IO₃): space group Pca2_1, 24 atoms in the primitive cell, 16.76 Å³ per atom, 6.60 g/cm³", "Neighbours: Bi has 7 O at 2.23 to 3.03 Å [1 more O at 3.34 Å]. I has 3 O (2 at 1.84 and 1 at 1.89 Å) [IO₃ trigonal pyramid]. O1 has 1 I at 1.89 Å and 2 Bi at 2.49 and 2.55 Å. O2 has 1 I at 1.84 Å and 1 Bi at 3.03 Å (I–O–Bi 125°). O3 has 4 Bi (3 at 2.23 to 2.36 and 1 at 2.85 Å). O4 has 1 I at 1.84 Å. The shortest Bi–Bi distance is 3.84 Å.", "The strongest bonds, judged by their lengths, form layers, and the shortest contact between those is I–O at 3.00 Å.", "Formation energy: −0.570 eV per atom, from rhombohedral Bi (space group R-3m), solid I₂ (space group Cmce) and O₂ molecules.", "Magnetism: no moments survive from a start with parallel spins.", "Band gap (revPBE): 2.63 eV, indirect, from the zone-boundary point k = (0.5, 0.5, 0) to the zone-boundary point k = (0, 0.5, 0). The least direct gap is 2.81 eV, at the zone-boundary point k = (0, 0.5, 0). Spin–orbit coupling, which is left out, may narrow this gap. In our tests on 266 insulators with bismuth, pooled over methods from PBE and r²SCAN to hybrids and G₀W₀, it took 0.45 eV off the gap in the median, and up to 1.7. Here k is in the reciprocal axes of the conventional cell."]}, "run_times": {"this_calculation": ["revPBE single point (24 atoms, 24 k-points, spin-polarised): 23 s on 4 vCPUs (AMD EPYC).", "revPBE relaxation (24 atoms, 24 k-points, 13 steps): 61 s on 4 vCPUs (AMD EPYC).", "revPBE relaxation (24 atoms, 100 k-points, 2 steps): 14 s on 16 vCPUs (AMD EPYC).", "revPBE single point with band energies (24 atoms, 24 k-points, bands at 57 k-points): 22 s on 16 vCPUs (Intel Xeon).", "revPBE single point with band energies (24 atoms, 24 k-points, bands at 25 k-points): 22 s on 4 vCPUs (AMD EPYC).", "Together these used 17 vCPU-minutes."]}}